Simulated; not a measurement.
{"layers_of": "CH3CH(CH2)CH3", "formula": "C4H9", "series": "Only the coverage changes.", "abbreviations": {"CH3CH(CH2)CH3": "isobutyl, C4H9"}, "face": "Al₃Ti(110)", "about": "Part of a network of reactions for the thermal atomic layer deposition of Al3Ti on itself. The slab was cut from the crystal at rev-vdW-DF2's lattice (a = 3.833, c = 8.610 Å), and is 8.1 Å thick, with its lowest 57% of atoms held and Al outermost. In rev-vdW-DF2 it had the lowest surface energy of 23 endings of 9 low-index faces that aren't polar, each in its smallest cell, at chemical potentials midway between those of the film's equilibria with its two neighbouring solids. In rev-vdW-DF2's tests of this slab with Cl, CO and an adatom, a finer k-mesh than the energies' moved an energy of adsorption by up to 0.03 eV (1.9%), a wider cell (where the site was the same) by 0.007 eV (0.5%), and more held layers by 0.07 eV (4.5%), where the percentages are of those energies' mean size.", "method": "Plane-wave PAW DFT in our DFT code. rev-vdW-DF2 made the structures and vibrations, from starts that learned potentials proposed, and r²SCAN+rVV10, optB88-vdW and RPBE are single points on those structures. optB88-vdW is close kin to rev-vdW-DF2, so their agreement shows little. RPBE has no dispersion, so it binds large fragments too weakly, to the slab and to each other. A star marks what is adsorbed. Energies are electronic, with no zero-point energy unless they say so. PET-MAD ran with D3 dispersion. The slab is Al66Ti18, with its lowest 48 atoms held, in a cell of 1.40 nm² by 27.5 Å, with a dipole correction. Its k-mesh is 2×2 shifted for structures and 3×3 shifted for energies, which are extrapolated from a Gaussian smearing of 0.2 eV. Each energy had a search for lower electronic states. rev-vdW-DF2's also tested for a magnet, and the other methods have spin only where it found one. Each layer is the lowest that was found with every copy whole and touching the slab, and with no atom of the slab over about 1.8 Å from its site. It has to repeat with the cell, so an order that doesn't fit is missed. Copies may not come within bonding distance, of about 1.25 single bonds, except by metal, Si or B atoms, or as bare P. Nothing here tests a layer against breaking up, or against a compound of the film.", "known_errors": ["Against 9 binding energies of H, O and small molecules on Ru, Rh and Ir, derived from measurements, the mean absolute error was 0.33 eV (29% of the mean size) in rev-vdW-DF2, 0.49 (43%) in r²SCAN+rVV10, 0.33 (29%) in optB88-vdW and 0.29 (25%) in RPBE. In rev-vdW-DF2, all of them were too strong. RPBE's error is mostly that of NH₃ and two alkanes, which it binds too weakly or not at all. In rev-vdW-DF2, 7 differences between them of over 0.2 eV (0.61 on average) were 25% off, and 100% had the right sign. So rev-vdW-DF2 missed our pass mark (0.2 eV and 25%, with differences under 50% off and 85% right in sign). Trends between faces are barely tested. No measured case had a halogen, a precursor or a large ligand, or was on Mo or a compound.", "Against the 7 densest layers seen in vacuum on Ru and Rh, the mean absolute error was 0.10 of a layer (17% of the mean size) in rev-vdW-DF2, 0.14 (23%) in r²SCAN+rVV10, 0.10 (17%) in optB88-vdW and 0.08 (14%) in RPBE. Ours end where one more molecule binds by under 30 kT, partly at assumed temperatures, and Cl's and Br's were 56% and 31% too dense in rev-vdW-DF2, though slow sticking may limit the measured ones. Against 2 measured falls of binding with coverage on Ru, the mean absolute error was 0.18 eV (41% of the mean size) in rev-vdW-DF2, 0.15 (34%) in r²SCAN+rVV10, 0.18 (40%) in optB88-vdW and 0.07 (16%) in RPBE. So rev-vdW-DF2 met our pass mark (20% in the layers, and 0.2 eV and 50% in the falls). No measured case was of a large ligand, or on Mo or a compound.", "For 42 random fragments and faces, a search twice as long from another seed differed by 0.010 eV a copy on average over 216 counts (4% of their mean change with coverage), and 0.24 at worst, where no atom of the slab had moved by over 0.8 Å. Where one had, it was 0.037 eV a copy on average over 69 counts (11% of their mean change with coverage), and 0.23 at worst.", "In 54 random cases with no spin in the narrower cells, VASP's r²SCAN+rVV10 gave the changes in a copy's mean energy with coverage within 0.011 eV of this program's on average (2.4% of their mean size), and 0.05 eV at worst."], "search": "At each count the learned potential PET-MAD began 64 to 128 relaxations, of ordered and random arrangements and of changes to the lowest. Another learned potential also ranked the lowest, with short anneals. DFT relaxed up to 5 of each count, and a lower one may exist.", "reaction": "4 CH4(g) → CH3CH(CH2)CH3* + 3.5 H2(g)", "how_to_read": "A further copy's energy is the mean for those added since the row before. Structures have z from the clean slab's highest atom, and leave out H. Distances between copies leave out H.", "clean_face_in_rev-vdW-DF2": {"sides_Å": [[10.84, 0.0], [-2.71, 12.91]], "repeats_of_its_smallest_cell": 6, "work_function_eV": 4.3, "highest_atoms_Å": "Ti 2.71 0.00 -1.28; Ti 8.13 0.00 -1.28; Ti 5.42 4.30 -1.28; Ti 0.00 4.30 -1.28; Ti 2.71 8.61 -1.28; Ti 8.13 8.61 -1.28; Al 5.42 0.00 -1.10; Al 0.00 0.00 -1.10; Al 8.13 4.30 -1.10; Al 2.71 4.30 -1.10; Al 5.42 8.61 -1.10; Al 0.00 8.61 -1.10; Al 4.06 2.15 0.00; Al 9.49 2.15 0.00; Al 6.78 6.46 0.00; Al 1.36 6.46 0.00; Al 4.07 10.76 0.00; Al -1.36 10.76 0.00; Al 6.78 2.15 0.00; Al 1.35 2.15 0.00; Al -1.36 6.46 0.00; Al 4.07 6.46 0.00; Al 6.78 10.76 0.00; Al 1.36 10.76 0.00"}, "layers": [{"copies": 1, "per_nm²": 0.7, "each_further_copy_eV": {"rev-vdW-DF2": 2.29, "r²SCAN+rVV10": 2.63, "optB88-vdW": 2.2, "RPBE": 3.39, "range": "1.19 eV, 45% of their mean size (0.43 eV without RPBE)", "signs": "agree"}, "in_rev-vdW-DF2": {"copies_by_their_bonds": {"C to 1 Al": 1}, "bonds_to_the_slab_Å": {"C–Al": "2.04"}, "mean_bader_charge_e": -0.71, "work_function_eV": 4.29, "largest_move_of_a_slab_atom_Å": 0.31, "structure_Å": "C 9.53 1.73 2.31; C 9.60 2.88 3.33; C 10.90 3.67 3.22; C 8.39 3.80 3.22"}}, {"copies": 2, "per_nm²": 1.4, "each_further_copy_eV": {"rev-vdW-DF2": 2.19, "r²SCAN+rVV10": 2.54, "optB88-vdW": 2.07, "RPBE": 3.39, "range": "1.32 eV, 52% of their mean size (0.47 eV without RPBE)", "signs": "agree"}, "mean_of_all_copies_eV": {"rev-vdW-DF2": 2.24, "r²SCAN+rVV10": 2.59, "optB88-vdW": 2.13, "RPBE": 3.39}, "in_rev-vdW-DF2": {"copies_by_their_bonds": {"C to 1 Al": 2}, "bonds_to_the_slab_Å": {"C–Al": "2.02 to 2.04"}, "to_the_nearest_other_copy_Å": "3.90", "mean_bader_charge_e": -0.7, "work_function_eV": 4.31, "largest_move_of_a_slab_atom_Å": 0.31, "structure_Å": "C -1.34 10.95 2.28; C -2.62 10.58 3.05; C -2.66 11.24 4.43; C -2.78 9.07 3.16; C 4.15 10.36 2.31; C 3.80 11.44 3.34; C 2.33 11.84 3.27; C 4.70 12.67 3.22"}}, {"copies": 3, "per_nm²": 2.1, "each_further_copy_eV": {"rev-vdW-DF2": 2.21, "r²SCAN+rVV10": 2.56, "optB88-vdW": 2.07, "RPBE": 3.48, "range": "1.41 eV, 55% of their mean size (0.49 eV without RPBE)", "signs": "agree"}, "mean_of_all_copies_eV": {"rev-vdW-DF2": 2.23, "r²SCAN+rVV10": 2.58, "optB88-vdW": 2.11, "RPBE": 3.42}, "in_rev-vdW-DF2": {"copies_by_their_bonds": {"C to 1 Al": 3}, "bonds_to_the_slab_Å": {"C–Al": "2.04"}, "to_the_nearest_other_copy_Å": "3.71 to 4.43", "mean_bader_charge_e": -0.7, "work_function_eV": 4.27, "largest_move_of_a_slab_atom_Å": 0.33, "structure_Å": "C 4.13 6.78 2.35; C 4.23 5.59 3.32; C 3.04 4.65 3.19; C 5.55 4.83 3.17; C 4.06 10.48 2.34; C 4.06 11.68 3.30; C 5.34 12.52 3.19; C 2.82 12.55 3.14; C -1.38 11.12 2.31; C -1.39 9.95 3.30; C -0.14 9.08 3.17; C -2.65 9.10 3.19"}}, {"copies": 4, "per_nm²": 2.9, "each_further_copy_eV": {"rev-vdW-DF2": 1.99, "r²SCAN+rVV10": 2.32, "optB88-vdW": 1.85, "RPBE": 3.16, "range": "1.31 eV, 56% of their mean size (0.47 eV without RPBE)", "signs": "agree"}, "mean_of_all_copies_eV": {"rev-vdW-DF2": 2.17, "r²SCAN+rVV10": 2.51, "optB88-vdW": 2.05, "RPBE": 3.36}, "in_rev-vdW-DF2": {"copies_by_their_bonds": {"C to 1 Al": 4}, "bonds_to_the_slab_Å": {"C–Al": "2.02"}, "to_the_nearest_other_copy_Å": "3.73 to 3.87", "mean_bader_charge_e": -0.7, "work_function_eV": 4.42, "largest_move_of_a_slab_atom_Å": 0.29, "structure_Å": "C 1.24 1.87 2.28; C 2.53 1.63 3.07; C 3.24 2.95 3.38; C 2.25 0.86 4.37; C 6.63 1.86 2.27; C 7.91 1.57 3.08; C 8.66 2.86 3.40; C 7.59 0.80 4.36; C 6.77 6.30 2.31; C 5.44 6.54 3.05; C 5.46 5.93 4.45; C 5.11 8.03 3.12; C 1.30 6.28 2.31; C -0.02 6.58 3.02; C -0.07 5.94 4.42; C -0.29 8.08 3.11"}}, {"copies": 5, "per_nm²": 3.6, "each_further_copy_eV": {"rev-vdW-DF2": 2.22, "r²SCAN+rVV10": 2.52, "optB88-vdW": 2.04, "RPBE": 3.84, "range": "1.80 eV, 68% of their mean size (0.48 eV without RPBE)", "signs": "agree"}, "mean_of_all_copies_eV": {"rev-vdW-DF2": 2.18, "r²SCAN+rVV10": 2.52, "optB88-vdW": 2.05, "RPBE": 3.45}, "in_rev-vdW-DF2": {"copies_by_their_bonds": {"C to 1 Al": 5}, "bonds_to_the_slab_Å": {"C–Al": "2.02 to 2.03"}, "to_the_nearest_other_copy_Å": "3.45 to 3.74", "mean_bader_charge_e": -0.69, "work_function_eV": 4.36, "largest_move_of_a_slab_atom_Å": 0.32, "structure_Å": "C 1.08 2.10 2.31; C 2.23 1.72 3.25; C 3.27 2.83 3.34; C 1.70 1.40 4.66; C 6.63 1.96 2.29; C 7.90 1.75 3.13; C 8.62 3.07 3.40; C 7.58 1.04 4.45; C 6.68 11.01 2.31; C 7.65 10.38 3.32; C 9.08 10.90 3.13; C 7.20 10.66 4.76; C 6.70 6.26 2.32; C 5.35 6.36 3.04; C 5.40 5.71 4.43; C 4.89 7.81 3.16; C 1.42 6.23 2.30; C 0.11 6.30 3.10; C 0.29 5.72 4.51; C -0.40 7.73 3.19"}}, {"copies": 6, "per_nm²": 4.3, "each_further_copy_eV": {"rev-vdW-DF2": 2.23, "r²SCAN+rVV10": 2.48, "optB88-vdW": 2.03, "RPBE": 4.06, "range": "2.03 eV, 75% of their mean size (0.45 eV without RPBE)", "signs": "agree"}, "mean_of_all_copies_eV": {"rev-vdW-DF2": 2.19, "r²SCAN+rVV10": 2.51, "optB88-vdW": 2.04, "RPBE": 3.55}, "in_rev-vdW-DF2": {"copies_by_their_bonds": {"C to 1 Al": 6}, "bonds_to_the_slab_Å": {"C–Al": "2.02 to 2.03"}, "to_the_nearest_other_copy_Å": "3.44 to 3.69", "mean_bader_charge_e": -0.68, "work_function_eV": 4.38, "largest_move_of_a_slab_atom_Å": 0.33, "structure_Å": "C 1.27 2.12 2.34; C 2.54 2.02 3.21; C 3.27 3.35 3.33; C 2.20 1.51 4.62; C 6.51 1.98 2.29; C 7.63 2.29 3.29; C 7.07 2.40 4.72; C 8.71 1.21 3.29; C 1.28 11.12 2.25; C 2.57 11.09 3.09; C 2.38 11.83 4.42; C 3.04 9.67 3.34; C 6.46 10.50 2.25; C 7.63 10.24 3.20; C 8.57 11.44 3.30; C 7.13 9.88 4.61; C 7.09 6.45 2.28; C 6.13 5.83 3.30; C 6.77 5.84 4.70; C 4.80 6.56 3.35; C 1.33 6.27 2.31; C 0.02 6.27 3.09; C 0.18 5.63 4.48; C -0.53 7.69 3.25"}}, {"copies": 7, "per_nm²": 5.0, "each_further_copy_eV": {"rev-vdW-DF2": 4.15, "r²SCAN+rVV10": 4.31, "optB88-vdW": 4.05, "RPBE": 6.67, "range": "2.62 eV, 55% of their mean size (0.26 eV without RPBE)", "signs": "agree"}, "mean_of_all_copies_eV": {"rev-vdW-DF2": 2.47, "r²SCAN+rVV10": 2.77, "optB88-vdW": 2.33, "RPBE": 4.0}, "in_rev-vdW-DF2": {"copies_by_their_bonds": {"C to 1 Al": 7}, "bonds_to_the_slab_Å": {"C–Al": "2.03 to 2.08"}, "to_the_nearest_other_copy_Å": "3.21 to 3.52", "work_function_eV": 4.17, "largest_move_of_a_slab_atom_Å": 0.41, "structure_Å": "C -0.91 2.59 2.20; C -1.91 2.94 3.31; C -2.91 1.82 3.58; C -1.16 3.28 4.60; C 3.66 9.69 1.84; C 3.30 10.46 3.13; C 3.74 11.92 3.14; C 3.74 9.75 4.42; C 1.40 6.12 2.27; C 1.09 7.18 3.33; C 1.47 6.72 4.75; C -0.39 7.56 3.33; C 7.35 6.35 2.20; C 6.41 5.81 3.28; C 5.14 6.65 3.39; C 7.09 5.78 4.66; C 0.25 10.55 1.83; C 0.30 11.75 2.79; C -0.74 12.77 2.38; C 0.19 11.40 4.29; C 6.82 10.20 2.34; C 7.75 10.57 3.49; C 7.41 11.95 4.07; C 7.72 9.54 4.63; C 4.42 2.27 2.33; C 3.81 3.29 3.30; C 2.31 3.12 3.50; C 4.48 3.20 4.68"}}, {"copies": 8, "per_nm²": 5.7, "each_further_copy_eV": {"rev-vdW-DF2": 4.99, "r²SCAN+rVV10": 5.29, "optB88-vdW": 4.93, "RPBE": 7.71, "range": "2.78 eV, 49% of their mean size (0.36 eV without RPBE)", "signs": "agree"}, "mean_of_all_copies_eV": {"rev-vdW-DF2": 2.78, "r²SCAN+rVV10": 3.08, "optB88-vdW": 2.66, "RPBE": 4.46}, "in_rev-vdW-DF2": {"copies_by_their_bonds": {"C to 1 Al": 7, "C to 2 Al": 1}, "bonds_to_the_slab_Å": {"C–Al": "2.06 to 2.24"}, "to_the_nearest_other_copy_Å": "3.10 to 3.35", "work_function_eV": 4.03, "largest_move_of_a_slab_atom_Å": 0.51, "structure_Å": "C 8.98 2.38 2.22; C 9.01 1.11 3.06; C 8.31 1.22 4.43; C 8.55 -0.07 2.22; C -0.96 10.23 2.29; C -1.11 11.12 3.53; C -2.53 11.64 3.65; C -0.76 10.45 4.88; C 1.95 5.65 2.06; C 2.16 6.70 3.15; C 1.23 7.89 2.96; C 2.04 6.16 4.58; C 9.35 5.76 2.35; C 8.56 6.10 3.64; C 8.47 4.90 4.60; C 9.08 7.28 4.45; C 5.43 6.58 1.79; C 5.50 7.73 2.81; C 5.42 7.21 4.26; C 6.75 8.59 2.61; C 3.21 10.68 2.29; C 3.57 11.28 3.67; C 4.60 10.48 4.44; C 2.34 11.40 4.57; C 1.63 1.69 2.41; C 1.85 2.43 3.75; C 0.63 3.11 4.35; C 2.38 1.48 4.84; C 5.79 3.39 1.26; C 4.91 2.80 2.39; C 5.10 3.58 3.70; C 5.21 1.33 2.62"}}, {"copies": 9, "per_nm²": 6.4, "each_further_copy_eV": {"rev-vdW-DF2": 6.68, "r²SCAN+rVV10": 6.77, "optB88-vdW": 6.6, "RPBE": 9.59, "range": "2.99 eV, 40% of their mean size (0.17 eV without RPBE)", "signs": "agree"}, "mean_of_all_copies_eV": {"rev-vdW-DF2": 3.22, "r²SCAN+rVV10": 3.49, "optB88-vdW": 3.09, "RPBE": 5.03}, "in_rev-vdW-DF2": {"copies_by_their_bonds": {"C to 1 Al": 8, "C to 2 Al": 1}, "bonds_to_the_slab_Å": {"C–Al": "2.02 to 2.21"}, "to_the_nearest_other_copy_Å": "2.96 to 3.12", "work_function_eV": 4.08, "largest_move_of_a_slab_atom_Å": 0.41, "structure_Å": "C 2.69 7.23 1.38; C 1.73 6.57 2.41; C 2.05 6.88 3.89; C 1.59 5.06 2.19; C 6.52 2.76 2.04; C 6.57 1.97 3.34; C 6.63 2.81 4.62; C 5.34 1.10 3.40; C -1.52 5.58 2.29; C -1.03 5.91 3.72; C -1.86 6.90 4.51; C -0.83 4.69 4.64; C 7.65 10.20 2.24; C 7.20 10.46 3.71; C 6.44 9.27 4.23; C 8.23 10.72 4.82; C 2.54 2.16 2.21; C 2.07 2.21 3.72; C 2.28 0.88 4.45; C 2.64 3.27 4.68; C 4.40 11.21 2.39; C 3.70 11.04 3.75; C 4.33 11.82 4.92; C 3.50 9.60 4.24; C 9.65 2.28 2.23; C 9.71 0.97 3.00; C 9.73 1.16 4.53; C 10.88 0.19 2.46; C 0.62 11.29 2.00; C 0.76 10.18 3.04; C 0.63 10.64 4.50; C -0.26 9.08 2.81; C 6.32 6.87 2.24; C 5.91 5.82 3.28; C 5.57 6.32 4.70; C 4.69 5.07 2.82"}}], "denser_layers": "The search stopped once further copies bound over 3.5 eV more weakly than a lone one on PET-MAD. ", "unevenness": "In rev-vdW-DF2 these counts lie above patches of a thinner and a denser layer: 2 (0.14 eV a cell), 3 (0.18 eV a cell). Either the copies gather into islands, or the cell or the search missed a lower arrangement.", "lower_structures": ["In rev-vdW-DF2, with 9 in the cell, a start in which one of the slab's atoms left its site ended 1.23 eV a cell lower, so that layer is at best metastable."], "whether_the_methods_agree_on_further_copies": {"margin_eV": 0.05, "on_each_member's_sign": {"agree": 9, "disagree": 0}, "on_each_pair's_order": {"agree": 26, "disagree": 5, "too_close_to_tell": 5}}, "run_times": ["a search for a fragment's layers with the learned potential PET-MAD (214 atoms): 10,254 s on 16 vCPUs (AMD EPYC).", "anneals by molecular dynamics, and relaxations with a learned potential, and not DFT, 9 runs (97 to 201 atoms): 94 to 156 s each on one shared H100.", "relaxations with a learned potential, and not DFT, 9 runs (97 to 201 atoms): 1 to 7 s each on one shared H100.", "rev-vdW-DF2 relaxation of a slab in our DFT code, 39 runs (84 to 201 atoms): 22 to 573 s each on 16 vCPUs (AMD EPYC, Intel Xeon).", "rev-vdW-DF2 single point on a slab in our DFT code, with a search for lower electronic states, 10 runs (84 to 188 atoms): 15 to 448 s each on 16 vCPUs (AMD EPYC, Intel Xeon).", "r²SCAN+rVV10 single point on a slab in our DFT code, with a search for lower electronic states, 9 runs (84 to 188 atoms): 85 to 212 s each on 16 vCPUs (AMD EPYC).", "optB88-vdW single point on a slab in our DFT code, with a search for lower electronic states, 9 runs (84 to 188 atoms): 29 to 84 s each on 16 vCPUs (AMD EPYC).", "RPBE single point on a slab in our DFT code, with a search for lower electronic states, 9 runs (84 to 188 atoms): 21 to 87 s each on 16 vCPUs (AMD EPYC, Intel Xeon).", "rev-vdW-DF2 single point on a slab in our DFT code, with a search for lower electronic states (201 atoms): 138 s on 32 vCPUs (AMD EPYC).", "r²SCAN+rVV10 single point on a slab in our DFT code, with a search for lower electronic states (201 atoms): 186 s on 32 vCPUs (Intel Xeon).", "optB88-vdW single point on a slab in our DFT code, with a search for lower electronic states (201 atoms): 47 s on 32 vCPUs (Intel Xeon).", "RPBE single point on a slab in our DFT code, with a search for lower electronic states (201 atoms): 22 s on 32 vCPUs (AMD EPYC)."]}